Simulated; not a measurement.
{"formula": "RuCu2Zn5", "space_group": "I4/mmm", "property": "relaxed structure and formation energy", "method": {"name": "r²SCAN", "program": "dft", "known_error": "On alloys and other crystals with few anions or none in our tests, it missed measured formation enthalpies by 0.05 eV per atom and volumes by 1.5% on average. Its competing phases and elements may have used one too. Put on one zero, their energies agreed within 0.13 meV per atom in nine of ten, but about one magnetic run in fifty ended in another state."}, "notes": ["A learned potential took the relaxation's first steps, and DFT finished it. No distortion of lower symmetry was looked for, except any that an order of spins or orbitals brings, so the crystal may be unstable against one.", "The hull is built from a list of measured and predicted phases of these elements, in the same method. Most of those were relaxed by a learned potential and then loosely by DFT, which in a few left the potential's cell as it was.", "In our tests the cohesive energies of 22 transition metals missed by 0.4 eV per atom on average, and a compound carries its elements' errors in proportion.", "The states at the Fermi level are averaged over about 0.1 eV.", "A label such as Zn1 counts that element's sites, in the structure's order.", "The formation energy is relative to hcp Ru, fcc Cu and hcp Zn.", "Our list of phases has no other structure of this formula, so none was compared."], "structure": {"cell": {"a": 3.781, "c": 14.466}, "sites": [["Ru", "2a", 0, 0, 0], ["Cu", "4e", 0, 0, 0.2452], ["Zn", "2b", 0, 0, 0.5], ["Zn", "8g", 0, 0.5, 0.1298]], "relaxed_in": "r²SCAN", "before_relaxation": {"source": "a calculated one from the Alexandria database", "space_group": "I4/mmm", "cell": {"a": 3.811, "c": 14.896}, "sites": [["Ru", "2a", 0, 0, 0], ["Cu", "4e", 0, 0, 0.2455], ["Zn", "2b", 0, 0, 0.5], ["Zn", "8g", 0, 0.5, 0.1287]]}}, "values": {"formation_energy_eV_per_atom": -0.137, "energy_above_hull_meV_per_atom": 6, "cohesive_energy_eV_per_atom": 2.82, "band_gap_eV": 0.0, "states_at_fermi_level_per_eV_per_atom": 0.31, "unenhanced_sommerfeld_coefficient_mJ_per_K2_per_mol_of_atoms": 0.72, "density_g_per_cm3": 8.91, "volume_Å3_per_atom": 12.93, "magnetic_order": "none", "dimensions_of_bonding": 3, "is_polar": false, "nearest_neighbours_Å": {"Cu–Zn": 2.52, "Ru–Zn": 2.66, "Zn–Zn": 2.66}, "neighbours": {"Ru": "12 Zn (8 at 2.66 and 4 at 2.67 Å) [cuboctahedron]", "Cu": "8 Zn (4 at 2.52 and 4 at 2.62 Å) and 4 Cu at 2.68 Å [cuboctahedron]", "Zn1": "8 Zn at 2.66 Å and 4 Ru at 2.67 Å [cuboctahedron]", "Zn2": "4 Cu (2 at 2.52 and 2 at 2.62 Å), 2 Ru at 2.66 Å and 6 Zn (2 at 2.66 and 4 at 2.67 Å) [cuboctahedron]"}, "shortest_distances_of_other_pairs_Å": {"Ru–Cu": 3.55, "Ru–Ru": 3.78}, "lowest_mixture_of_other_formulas": [{"formula": "RuZn3", "space_group": "I4/mmm", "share_of_atoms": 0.5, "formation_energy_eV_per_atom": -0.175, "structure_is_from": "the Materials Project"}, {"formula": "Cu5Zn8", "space_group": "I-43m", "share_of_atoms": 0.342, "formation_energy_eV_per_atom": -0.126, "structure_is_from": "the Materials Project"}, {"formula": "Cu3Zn", "space_group": "Pm-3m", "share_of_atoms": 0.158, "formation_energy_eV_per_atom": -0.076, "structure_is_by_analogy": true}], "energy_above_that_mixture_meV_per_atom": 6}, "notes_on_the_results": {"notes": ["The relaxed crystal is itself among the listed phases, one from Alexandria.", "No lower state came from starting with parallel or opposed spins. The first, coarse run had moments, which died in the relaxation."]}, "run_times": {"relaxation_and_ground_state": ["The learned potential PET-MAD, first guess at the structure, which DFT may not use (8 atoms): 25 s on 4 vCPUs (AMD EPYC).", "r²SCAN single point, 9 runs: from 4 s (8 atoms, 400 k-points, light settings) to 31 s (16 atoms, 196 k-points, spin-polarised, light settings) on 4 vCPUs, summing to 1.8 min.", "r²SCAN single point, 2 runs (16 atoms, spin-polarised, light settings): 15 s (200 k-points) and 27 s (288 k-points) on 16 vCPUs (AMD EPYC).", "r²SCAN relaxation, 2 runs (8 atoms, 400 k-points, spin-polarised, 6 steps): 7 to 10 s each on 16 vCPUs (AMD EPYC).", "r²SCAN relaxation (8 atoms, 1,125 k-points, 6 steps): 1.9 min on 4 vCPUs (Intel Xeon).", "r²SCAN single point with band energies (8 atoms, 512 k-points, bands at 184 k-points): 27 s on 4 vCPUs (Intel Xeon Platinum 8488C).", "Together these used 34 vCPU-minutes."]}}